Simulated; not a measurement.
{"formula": "Li4MnTaO6", "space_group": "C2", "property": "effective masses", "method": {"name": "r²SCAN+U without spin–orbit coupling or phonons, as the bare bands' conductivity masses, averaged over each edge's carriers at 300 K", "program": "The DFT code and BoltzTraP2 26.3.1", "known_error": "We have no test on magnets, whose masses depend strongly on the functional and the U."}, "notes": ["A carrier's mass is the harmonic mean over directions.", "The distance to the next band is the least at one k-point, among the states within 0.1 eV of the edge.", "A density-of-states mass is that of one band with both spins which would hold as many carriers.", "The moments are held in their order, which a real crystal may have lost at 300 K. Another order, even of nearly the same energy, can halve or double a heavy mass.", "These masses can depend strongly on the U, and with the same U two codes differed by a quarter in one of our tests. Real carriers in such a crystal may hop as small polarons, which are left out.", "Coordinates of k are in the reciprocal axes of the conventional cell.", "The remaining notes are on the crystal's structure and ground state.", "In our tests on oxides, the gap in r²SCAN with a U missed measured ones by 0.5 eV on average, and was about as often too wide as too narrow.", "r²SCAN+U can choose the wrong magnetic order, or give one to a crystal that really has none."], "caution": "Some of these results are doubtful; see the notes after them.", "values": {"electron_mass_mₑ": 2.7, "electron_masses_by_direction_mₑ": {"at 11° from a": 2.1, "at 11° from the normal to the ab plane": 3.0, "along b": 3.4}, "electron_density_of_states_mass_mₑ": 2.4, "effective_density_of_conduction_states_at_300_K_per_cm3": 9.2e+19, "conduction_bottom_at": "near k = (0.36, 0, −0.27)", "distance_to_the_next_conduction_band_of_its_spin_eV": 2.15, "distance_to_the_conduction_bottom_of_the_other_spin_eV": 1.24, "hole_mass_mₑ": 2.7, "hole_masses_by_direction_mₑ": {"at 4° from [101]": 1.4, "along b": 3.5, "at 4° from [10−1]": 8.9}, "hole_density_of_states_mass_mₑ": 1.9, "effective_density_of_valence_states_at_300_K_per_cm3": 6.7e+19, "valence_top_at": "zone-boundary point k = (0, 1, 0)", "distance_to_the_next_valence_band_of_its_spin_eV": 1.54, "distance_to_the_valence_top_of_the_other_spin_eV": 1.82}, "structure": {"cell": {"a": 5.079, "b": 9.017, "c": 5.079, "beta": 108.01}, "sites": [["Li", "2a", 0, 0, 0], ["Li", "2a", 0, 0.3158, 0], ["Li", "2a", 0, 0.6671, 0], ["Li", "2b", 0, 0.1653, 0.5], ["Mn", "2b", 0, 0.8331, 0.5], ["Ta", "2b", 0, 0.5024, 0.5], ["O", "4c", 0.2378, 0.4877, 0.2601], ["O", "4c", 0.2314, 0.6554, 0.7375], ["O", "4c", 0.2438, 0.8395, 0.2802]], "relaxed_in": "r²SCAN+U (U = 1.7 eV on Mn)", "starting_structure": "a calculated one from the Open Quantum Materials Database"}, "ground_state": {"method": "r²SCAN+U", "program": "dft", "energy_above_hull_meV_per_atom": 32, "magnetic_order": "ferromagnetic", "kind_of_order_is_decided_in_this_method": false}, "notes_on_the_results": {"notes": ["The gap of these bands, 1.21 eV, is well under HSE06's, 2.63, but HSE06 can overstate the gaps of such compounds, so either may be the nearer.", "The remaining notes are on the crystal's structure and ground state.", "The magnetic order is undecided, since the lowest states are too close to rank with confidence.", "The gap depends on the order: in r²SCAN+U and on the same k-points, another state, with opposed spins and no net moment, has a gap that is 0.23 eV wider."]}, "run_times": {"this_property": ["r²SCAN+U single point with band energies, 6 runs (12 atoms, 384 k-points, spin-polarised): from 12 s (bands at 1 k-point) to 48 s (bands at 293 k-points) on 16 vCPUs, summing to 3.1 min.", "BoltzTraP2, band interpolation and Boltzmann transport (12 atoms, 2 bands, 429 irreducible k-points): 11 s on 4 vCPUs (AMD EPYC).", "Together these used 51 vCPU-minutes."]}}